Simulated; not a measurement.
{"formula": "CsP2AtO8", "space_group": "C2/m", "property": "spin–orbit splittings at the band edges", "method": {"name": "r²SCAN with spin–orbit coupling", "program": "dft", "known_error": "In our tests on 11 semiconductors with no atom heavier than tellurium, r²SCAN's split-off energies were typically 5% under the measured ones (in Carrier and Wei, arXiv:cond-mat/0403409), while its gaps are usually too narrow, and its spin splittings have had only one test against measurement (Sakano et al., arXiv:1205.3005)."}, "notes": ["The bands, and so the gap, were made self-consistent with spin–orbit coupling, with no atom moved.", "The crystal has an inversion, which with time reversal keeps every level twofold, so no band's spins are split.", "Coordinates of k are in the reciprocal axes of the conventional cell.", "The remaining notes are on the crystal's structure and ground state.", "Nearly all the compounds of At from which the hull is built are copies of like elements' compounds, so a missing competing phase is likelier than usual.", "Spin–orbit coupling, left out unless a result names it, is strong in At. In our r²SCAN tests it raised four astatides' formation energies by 0.2 eV per At atom, lowered KAtF₄'s by as much, and narrowed the astatides' gaps by up to 0.9 eV.", "The gap in r²SCAN is typically 20 to 30% too narrow, by our tests.", "With spin–orbit coupling a gap in r²SCAN is usually too narrow, so it needn't be nearer the real one than the gap without."], "values": {"r²SCAN_gap_without_the_coupling_eV": 3.63, "r²SCAN_gap_with_the_coupling_eV": 2.16, "valence_top_at": "near k = (0, 0.31, 0.5)", "conduction_bottom_at": "zone-boundary point k = (0, 0, 0.5)", "valence_spin_splitting_meV": 0, "valence_spin_splitting_coefficient_α_eV_Å": 0, "conduction_spin_splitting_meV": 0, "conduction_spin_splitting_coefficient_α_eV_Å": 0}, "structure": {"cell": {"a": 8.474, "b": 5.417, "c": 9.023, "beta": 95.99}, "sites": [["Cs", "2a", 0, 0, 0], ["P", "4i", 0.3754, 0, 0.6923], ["At", "2c", 0, 0, 0.5], ["O", "4i", 0.2502, 0, 0.5518], ["O", "4i", 0.3134, 0, 0.8394], ["O", "8j", 0.0173, 0.2682, 0.3273]], "relaxed_in": "r²SCAN", "starting_structure": "a guess, made by putting other elements into another crystal's structure, with its cell estimated from like compounds, by learned potentials and a fit to DFT's volumes"}, "ground_state": {"method": "r²SCAN", "program": "dft", "energy_above_hull_meV_per_atom": 0, "magnetic_order": "none"}, "notes_on_the_results": {"notes": ["Without the coupling, the conduction edge at the zone-boundary point k = (1, 0, −0.5) has three levels within 955 meV. With it, the second pair of levels there lies 2.58 eV higher than the first, and the third 3.14 eV higher. The closest fit to one threefold level has a split-off energy of 2.75 eV. That doesn't count as a value, since levels so far apart may be unrelated, and fit by chance.", "Without the coupling, the valence edge isn't a threefold level that lies clear of the other bands, so it gets no split-off energy."]}, "run_times": {"this_property": ["r²SCAN+SOC single point with band energies (12 atoms, 50 k-points, with a search for the band edges over many further k-points): 1.8 min on 16 vCPUs (AMD EPYC)."]}}